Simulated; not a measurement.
{"formula": "CaRh3ZnGa", "space_group": "P-6m2", "property": "relaxed structure and formation energy", "method": {"name": "r²SCAN", "program": "dft", "known_error": "On alloys and other crystals with few anions or none in our tests, it missed measured formation enthalpies by 0.05 eV per atom and volumes by 1.5% on average. Its competing phases and elements may have used any of our builds. Put on one zero, their energies agreed within 0.13 meV per atom in nine of ten, but about one magnetic run in fifty ended in another state."}, "notes": ["A learned potential took the relaxation's first steps, and DFT finished it. No distortion of lower symmetry was looked for, except any that an order of spins or orbitals brings, so the crystal may be unstable against one.", "The hull is built from a list of measured and predicted phases of these elements, in the same method. Most of those were relaxed by a learned potential and then loosely by DFT, which in a few left the potential's cell as it was.", "In our tests the cohesive energies of 22 transition metals missed by 0.4 eV per atom on average, and a compound carries its elements' errors in proportion.", "The states at the Fermi level are averaged over about 0.1 eV.", "The formation energy is relative to fcc Ca, fcc Rh, hcp Zn and α-Ga.", "Our list of phases has no other structure of this formula, so none was compared."], "values": {"formation_energy_eV_per_atom": -0.546, "energy_above_hull_meV_per_atom": 77, "cohesive_energy_eV_per_atom": 4.33, "band_gap_eV": 0.0, "states_at_fermi_level_per_eV_per_atom": 0.47, "unenhanced_sommerfeld_coefficient_mJ_per_K2_per_mol_of_atoms": 1.11, "density_g_per_cm3": 7.91, "volume_Å3_per_atom": 16.93, "magnetic_order": "none", "dimensions_of_bonding": 3, "is_polar": false, "nearest_neighbours_Å": {"Rh–Zn": 2.5, "Rh–Ga": 2.51, "Ca–Zn": 3.18}, "neighbours": {"Ca": "3 Zn at 3.18 Å, 3 Ga at 3.18 Å, 12 Rh at 3.36 Å and 2 Ca at 3.88 Å", "Rh": "2 Zn at 2.50 Å, 2 Ga at 2.51 Å, 4 Rh at 2.75 Å and 4 Ca at 3.36 Å [icosahedron]", "Zn": "6 Rh at 2.50 Å, 3 Ca at 3.18 Å and 3 Ga at 3.18 Å", "Ga": "6 Rh at 2.51 Å, 3 Ca at 3.18 Å and 3 Zn at 3.18 Å"}, "shortest_distances_of_other_pairs_Å": {"Zn–Zn": 3.88, "Ga–Ga": 3.88}, "lowest_mixture_of_other_formulas": [{"formula": "Rh2ZnGa", "space_group": "Fm-3m", "share_of_atoms": 0.5, "formation_energy_eV_per_atom": -0.676, "structure_is_from": "the Materials Project"}, {"formula": "Ca2Rh3Ga", "space_group": "R-3m", "share_of_atoms": 0.25, "formation_energy_eV_per_atom": -0.637, "structure_is_from": "Alexandria"}, {"formula": "Ca2Rh3Zn", "space_group": "R-3m", "share_of_atoms": 0.25, "formation_energy_eV_per_atom": -0.503, "structure_is_from": "Alexandria"}], "energy_above_that_mixture_meV_per_atom": 77}, "structure": {"cell": {"a": 5.502, "c": 3.876}, "sites": [["Ca", "1a", 0, 0, 0], ["Rh", "3k", 0.4998, 0.5002, 0.5], ["Zn", "1c", "1/3", "2/3", 0], ["Ga", "1e", "2/3", "1/3", 0]], "relaxed_in": "r²SCAN", "before_relaxation": {"source": "a calculated one from the Open Quantum Materials Database", "space_group": "P-6m2", "cell": {"a": 5.552, "c": 3.923}, "sites": [["Ca", "1a", 0, 0, 0], ["Rh", "3k", 0.5003, 0.4997, 0.5], ["Zn", "1c", "1/3", "2/3", 0], ["Ga", "1e", "2/3", "1/3", 0]]}}, "notes_on_the_results": {"notes": ["No lower state came from starting with parallel spins."]}, "run_times": {"relaxation_and_ground_state": ["The learned potential PET-MAD, first guess at the structure, which DFT may not use (6 atoms): 11 s on 4 vCPUs (AMD EPYC).", "r²SCAN single point, 5 runs (6 atoms): from 7 s (441 k-points, light settings) to 14 s (441 k-points, spin-polarised, light settings) on 4 vCPUs (AMD EPYC), summing to 54 s.", "r²SCAN relaxation (6 atoms, 490 k-points, 5 steps): 16 s on 4 vCPUs (AMD EPYC).", "r²SCAN relaxation (6 atoms, 1,053 k-points, 4 steps): 9 s on 16 vCPUs (AMD EPYC).", "r²SCAN single point with band energies (6 atoms, 490 k-points, bands at 185 k-points): 17 s on 4 vCPUs (AMD EPYC).", "Together these used 8.9 vCPU-minutes."]}}